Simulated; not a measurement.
{"formula": "Rb3YAc2S6", "space_group": "C2/m", "property": "orbital make-up of the electronic states", "method": {"name": "r²SCAN+rVV10, with Löwdin's projections of the states", "program": "our DFT code", "known_error": "In our tests on 61 crystals, our DFT code and VASP agreed within 0.05 eV on a centre and 1 point on a share nine times in ten, but another choice of orbitals often changes a share by 10 to 60% of itself, and typically moves a centre by 0.1 eV, or by 0.3 for an early metal's d and 0.7 for a metal's p."}, "notes": ["Our DFT code projects the states on free atoms' orbitals, made orthogonal by Löwdin's method, and our own script averages over energy, so counts and shares are approximate.", "A shell's centre is the mean energy of the middle 80% of its filled states, over all its element's atoms, and its marks are the means around their 10% and 90% points. Its count includes its share of the bonds, so a formally empty shell has one too.", "Energies are from the valence-band top, and states are counted down to −12 eV, or −17 for Rb 4p, Y 4d, Ac 6d and S 3p. A shell may have gaps between its marks, so its centre is a mean and needn't be a level. Weight in a distant band can pull a mark far out, and the centre too.", "The shares of the highest filled and the lowest empty state are means over any states that are degenerate with them. Those within 0.3 eV can differ, since a flatter band nearby can outweigh that state.", "The rest of the states lies in shells that aren't named, such as most elements' outer s, or in no orbital, as between the atoms. Most metals' empty p shells aren't projected on, so their neighbours' counts and shares take in part of that weight.", "The d shells of Y and Ac are wide enough to take in part of the neighbours' states, so their weight in the filled states can be too high.", "The f shell of Ac is empty in the free atom, so its count is mixed in from other states, and its weight in the filled states depends much on the projection.", "These states are calculated without spin–orbit coupling, which would split Rb 4p.", "The remaining notes are on the crystal's structure and ground state.", "The gap in r²SCAN+rVV10 is typically 20 to 30% too narrow, by our tests."], "structure": {"cell": {"a": 7.462, "b": 12.925, "c": 8.022, "beta": 108.11}, "sites": [["Rb", "2a", 0, 0, 0], ["Rb", "4g", 0, 0.332, 0], ["Y", "2d", 0, 0.5, 0.5], ["Ac", "4h", 0, 0.1665, 0.5], ["S", "4i", 0.2538, 0, 0.702], ["S", "8j", 0.2243, 0.343, 0.702]], "relaxed_in": "r²SCAN+rVV10", "starting_structure": "a calculated one from the Alexandria database"}, "values": {"filled_shells": {"Rb 4p": {"electrons_per_atom": 6.0, "centre_eV": -9.79, "lower_mark_eV": -10.4, "upper_mark_eV": -9.5}, "Y 4d": {"electrons_per_atom": 1.7, "centre_eV": null, "lower_mark_eV": null, "upper_mark_eV": -0.7}, "Ac 6d": {"electrons_per_atom": 1.8, "centre_eV": null, "lower_mark_eV": null, "upper_mark_eV": -0.7}, "Ac 5f": {"electrons_per_atom": 0.5, "centre_eV": -1.97, "lower_mark_eV": -10.3, "upper_mark_eV": -0.2}, "S 3p": {"electrons_per_atom": 4.9, "centre_eV": -0.95, "lower_mark_eV": -1.9, "upper_mark_eV": -0.2}}, "shares_within_0.3_eV_of_the_valence_band_top_percent": {"S 3p": 90, "Ac 5f": 4, "Ac 6d": 2, "the rest": 4}, "shares_within_0.3_eV_of_the_conduction_band_bottom_percent": {"Ac 6d": 49, "Y 4d": 22, "S 3p": 7, "Ac 5f": 1, "the rest": 21}, "shares_of_the_highest_filled_state_percent": {"S 3p": 91, "Ac 5f": 7, "the rest": 2}, "shares_of_the_lowest_empty_state_percent": {"Ac 6d": 50, "Y 4d": 22, "S 3p": 6, "the rest": 22}}, "ground_state": {"method": "r²SCAN+rVV10", "program": "our DFT code", "energy_above_hull_meV_per_atom": 15, "magnetic_order": "none"}, "notes_on_the_results": {"notes": ["Part of Y 4d lies far down, among the s bands, which pull its lower mark down to −10.5 eV, and can pull its centre too, which comes out at −2.23 eV, so neither is given as a value.", "Part of Ac 6d lies far down, among the s bands, which pull its lower mark down to −10.9 eV, and can pull its centre too, which comes out at −2.94 eV, so neither is given as a value.", "The highest energy at which Rb 4p holds most of the states is −9.28 eV, and the next band begins 6.85 eV above that."]}, "run_times": {"this_property": ["Our DFT code, r²SCAN+rVV10 single point with density of states (12 atoms, 4×4×4 k-mesh, 648-point k-mesh for the density of states): 41 s on 16 vCPUs (AMD EPYC)."]}}